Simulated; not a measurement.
{"formula": "LaMn4Si2", "space_group": "Cmmm", "property": "orbital make-up of the electronic states", "method": {"name": "r²SCAN, with Löwdin's projections of the states", "program": "our DFT code", "known_error": "In our tests on 61 crystals, our DFT code and VASP agreed within 0.05 eV on a centre and 1 point on a share nine times in ten, but another choice of orbitals often changes a share by 10 to 60% of itself, and typically moves a centre by 0.1 eV, or by 0.3 for an early metal's d and 0.7 for a metal's p."}, "notes": ["Our DFT code projects the states on free atoms' orbitals, made orthogonal by Löwdin's method, and our own script averages over energy, so counts and shares are approximate.", "A shell's centre is the mean energy of the middle 80% of its filled states, over all its element's atoms, and its marks are the means around their 10% and 90% points. Its count includes its share of the bonds, so a formally empty shell has one too.", "Energies are from the Fermi level, and states are counted down to −12 eV, or −17 for La 5d and Si 3p. A shell may have gaps between its marks, so its centre is a mean and needn't be a level. Weight in a distant band can pull a mark far out, and the centre too.", "Densities of states are of both spins, and are converged to about 5%, except beside narrow peaks and in dips. Those at the Fermi level are averaged over about 0.1 eV, so beside a steep edge they take in its tail.", "The rest of the states lies in shells that aren't named, such as most elements' outer s, or in no orbital, as between the atoms. Most metals' empty p shells aren't projected on, so their neighbours' counts and shares take in part of that weight.", "The d shell of La is wide enough to take in part of the neighbours' states, so its weight in the filled states and at the Fermi level can be too high.", "The f shell of La is empty in the free atom, so its count is mixed in from other states, and its weight in the filled states and at the Fermi level depends much on the projection.", "The remaining notes are on the crystal's structure and ground state.", "r²SCAN can give a metal moments that are too large, or that the real one lacks, and can choose the wrong order.", "r²SCAN's large moments on Mn made several metals' volumes over 5% too large in our tests."], "caution": "The crystal's structure or ground state is in some doubt; see the notes after the results.", "structure": {"cell": {"a": 4.171, "b": 14.287, "c": 4.173}, "sites": [["La", "2a", 0, 0, 0], ["Mn", "4i", 0, 0.3092, 0], ["Mn", "4j", 0, 0.1921, 0.5], ["Si", "4j", 0, 0.4129, 0.5]], "relaxed_in": "r²SCAN", "starting_structure": "a calculated one from the Alexandria database"}, "values": {"filled_shells": {"La 5d": {"electrons_per_atom": 2.4, "centre_eV": -2.57, "lower_mark_eV": -7.5, "upper_mark_eV": -0.4}, "La 4f": {"electrons_per_atom": 0.2, "centre_eV": -2.0, "lower_mark_eV": -5.3, "upper_mark_eV": -0.3}, "Mn 3d": {"electrons_per_atom": 5.5, "centre_eV": -3.39, "lower_mark_eV": -4.6, "upper_mark_eV": -1.4}, "Si 3p": {"electrons_per_atom": 3.3, "centre_eV": -3.07, "lower_mark_eV": -6.2, "upper_mark_eV": -1.1}}, "states_at_the_fermi_level_per_eV_per_atom": 0.53, "mean_states_per_eV_per_atom_in_ranges_from_the_fermi_level": {"−1.5 to 0 eV": 0.53, "−0.3 to 0 eV": 0.44, "0 to 0.3 eV": 0.86, "0 to 1.5 eV": 0.88}, "shares_at_the_fermi_level_percent": {"Mn 3d": 51, "La 5d": 22, "Si 3p": 8, "La 4f": 2, "the rest": 17}, "states_at_the_fermi_level_per_eV_per_atom_of_its_element": {"La 5d": 0.83, "La 4f": 0.059, "Mn 3d": 0.46, "Si 3p": 0.15}}, "ground_state": {"method": "r²SCAN", "program": "our DFT code", "energy_above_hull_meV_per_atom": 41, "magnetic_order": "antiferromagnetic"}, "notes_on_the_results": {"notes": ["Within 1.5 eV of the Fermi level the density of states, per eV and atom and averaged over about 0.1 eV, is highest (1.62) at the upper end of that range. Within 1.5 eV of the Fermi level it is lowest (0.37) at −0.25 eV.", "The remaining notes are on the crystal's structure and ground state.", "Against the structure on which the magnetic orders were first compared, the lowest one's relaxation strains the crystal by up to 2.7% and shifts atoms by up to 0.06 Å."]}, "run_times": {"this_property": ["Our DFT code, r²SCAN single point with density of states (14 atoms, 243 k-points, 1,280-point k-mesh for the density of states, spin-polarised): 96 s on 16 vCPUs (AMD EPYC)."]}}